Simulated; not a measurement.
{"formula": "Ba3YPd2O9", "space_group": "P6_3/mmc", "property": "electric field gradients and quadrupole couplings", "method": {"name": "r²SCAN", "program": "dft", "known_error": "In our tests on 74 crystals, none a known magnet or with a U, 83 quadrupole couplings lay typically 10% from the measured ones, but small ones can be far off, and in four salts with nearly degenerate d orbitals Fe's Mössbauer splittings were mostly 1.6 to 3 times too large."}, "notes": ["The gradients are for atoms at rest. Vzz is the tensor's principal value of largest size. A coupling is the size of eQVzz/h, for the isotope's tabulated quadrupole moment Q (Stone, IAEA, INDC(NDS)-0833, 2021). A site's number counts its element's sites in the structure's order.", "The gradients are those of the magnetic state, whose order, uneven filling of the orbitals or slight distortion can give a site a gradient or an asymmetry that the structure's symmetry forbids. Where it makes a site's atoms differ, the largest is given. An NQR line leaves out the hyperfine field of that order, which would split it.", "The remaining notes are on the crystal's structure and ground state.", "Without a U, r²SCAN can turn an insulating oxide or halide with moments into a metal.", "r²SCAN can give a metal moments that are too large, or that the real one lacks, and can choose the wrong order."], "caution": "Some of these results are doubtful; see the notes after them.", "values": {"sites": {"Ba1": {"Vzz_1e21_V_per_m2": 1.87, "asymmetry": 0.0, "isotope": "137Ba", "quadrupole_coupling_size_MHz": 10.7, "highest_NQR_line_MHz": 5.33}, "Ba2": {"Vzz_1e21_V_per_m2": 4.47, "asymmetry": 0.0, "isotope": "137Ba", "quadrupole_coupling_size_MHz": 25.5, "highest_NQR_line_MHz": 12.8}, "Y": {"Vzz_1e21_V_per_m2": 0.44, "asymmetry": 0.0}, "Pd": {"Vzz_1e21_V_per_m2": null}, "O1": {"Vzz_1e21_V_per_m2": -10.7, "asymmetry": 0.08, "Vzz_axis": "at right angles to c", "isotope": "17O", "quadrupole_coupling_size_MHz": 6.62, "highest_NQR_line_MHz": 1.98}, "O2": {"Vzz_1e21_V_per_m2": 10.9, "asymmetry": 0.2, "Vzz_axis": "towards a neighbouring Pd", "isotope": "17O", "quadrupole_coupling_size_MHz": 6.74, "highest_NQR_line_MHz": 2.01}}}, "structure": {"cell": {"a": 5.876, "c": 14.743}, "sites": [["Ba", "2b", 0, 0, 0.25], ["Ba", "4f", "1/3", "2/3", 0.0914], ["Y", "2a", 0, 0, 0], ["Pd", "4f", "1/3", "2/3", 0.6598], ["O", "6h", 0.5166, 0.0332, 0.25], ["O", "12k", 0.1747, 0.3494, 0.5859]], "relaxed_in": "r²SCAN", "starting_structure": "a guess, made by putting other elements into another crystal's structure, and relaxing or resizing it with learned potentials"}, "ground_state": {"method": "r²SCAN", "program": "dft", "energy_above_hull_meV_per_atom": 1, "magnetic_order": "ferromagnetic", "kind_of_order_is_decided_in_this_method": false}, "notes_on_the_results": {"notes": ["In 10²¹ V/m², Vzz comes out as −3.86 (asymmetry 0.00) at Pd. That isn't given as a value, since it's what is left of large parts that cancel, on which our codes have disagreed.", "By Löwdin's projections, O1's p orbital along the axis of Vzz holds 1.78 electrons, and the two across it 1.54 each on average; O2's p orbital along the axis of Vzz holds 1.46 electrons, and the two across it 1.73 each on average. These counts move charge from anions to cations, so they compare only between sites with like neighbours, and to about 0.03 electron. In our tests such counts followed large changes of a gradient, but not always those of about 10%.", "At Ba1, Ba2 and Y, a coarser mesh of k-points may change the gradient by up to a quarter, or by 0.04 × 10²¹ V/m² where it is small.", "The remaining notes are on the crystal's structure and ground state.", "The magnetic order is undecided, since a rougher run with opposed spins, which are slight within the atomic spheres, ended near or below parallel spins and wasn't followed up.", "The Pd ions lie on a symmetry axis and, by a rough count from the net moment, may have their d level partly filled. Uniform strains that split it led to no clearly lower state, but no run started from a Jahn–Teller distortion that alternates from ion to ion. So r²SCAN could have missed a gap that needs such a distortion, or an order of the orbitals or charges.", "The ground state's Fermi level lies about 0.2 eV below a gap of about 2.0 eV, with 2 holes between them for every 30 atoms."]}, "run_times": {"this_property": ["r²SCAN single point with electric field gradients, 2 runs (30 atoms, spin-polarised): 35 s (147 k-points) and 56 s (324 k-points) on 16 vCPUs (AMD EPYC).", "r²SCAN single point (30 atoms, 324 k-points, spin-polarised): 70 s on 16 vCPUs (AMD EPYC).", "Together these used 43 vCPU-minutes."]}}